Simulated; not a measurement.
{"formula": "YInTe2", "space_group": "Amm2", "property": "orbital make-up of the electronic states", "method": {"name": "r²SCAN+rVV10, with Löwdin's projections of the states", "program": "our DFT code", "known_error": "In our tests on 61 crystals, our DFT code and VASP agreed within 0.05 eV on a centre and 1 point on a share nine times in ten, but another choice of orbitals often changes a share by 10 to 60% of itself, and typically moves a centre by 0.1 eV, or by 0.3 for an early metal's d and 0.7 for a metal's p."}, "notes": ["Our DFT code projects the states on free atoms' orbitals, made orthogonal by Löwdin's method, and our own script averages over energy, so counts and shares are approximate.", "A shell's centre is the mean energy of the middle 80% of its filled states, over all its element's atoms, and its marks are the means around their 10% and 90% points. Its count includes its share of the bonds, so a formally empty shell has one too.", "Energies are from the valence-band top, and states are counted down to −17 eV. A shell may have gaps between its marks, so its centre is a mean and needn't be a level. Weight in a distant band can pull a mark far out, and the centre too.", "The shares of the highest filled and the lowest empty state are means over any states that are degenerate with them. Those within 0.3 eV can differ, since a flatter band nearby can outweigh that state.", "The rest of the states lies in shells that aren't named, such as most elements' outer s, or in no orbital, as between the atoms. Most metals' empty p shells aren't projected on, so their neighbours' counts and shares take in part of that weight.", "The d shell of Y is wide enough to take in part of the neighbours' states, so its weight in the filled states can be too high.", "These states are calculated without spin–orbit coupling, which would split In 5p and Te 5p, and could mix or swap the make-up of the band edges.", "The remaining notes are on the crystal's structure and ground state.", "The ground state's two gaps alone don't show whether spin–orbit coupling has inverted the bands."], "caution": "The crystal's structure or ground state is in some doubt; see the notes after the results.", "values": {"filled_shells": {"Y 4d": {"electrons_per_atom": 2.0, "centre_eV": null, "lower_mark_eV": null, "upper_mark_eV": -1.1}, "In 5s": {"electrons_per_atom": 1.4, "centre_eV": -5.27, "lower_mark_eV": -9.2, "upper_mark_eV": -1.1}, "In 5p": {"electrons_per_atom": 1.7, "centre_eV": null, "lower_mark_eV": null, "upper_mark_eV": -1.4}, "Te 5s": {"electrons_per_atom": 1.7, "centre_eV": -11.89, "lower_mark_eV": -12.6, "upper_mark_eV": -9.2}, "Te 5p": {"electrons_per_atom": 4.4, "centre_eV": -3.43, "lower_mark_eV": -5.7, "upper_mark_eV": -1.7}}, "shares_within_0.3_eV_of_the_valence_band_top_percent": {"Te 5p": 40, "Y 4d": 20, "In 5p": 19, "In 5s": 14, "Te 5s": 3, "the rest": 4}, "shares_within_0.3_eV_of_the_conduction_band_bottom_percent": {"Y 4d": 50, "In 5p": 39, "Te 5p": 5, "In 5s": 1, "Te 5s": 1, "the rest": 3}, "shares_of_the_highest_filled_state_percent": {"Te 5p": 53, "Y 4d": 24, "In 5s": 15, "In 5p": 4, "Te 5s": 1, "the rest": 3}, "shares_of_the_lowest_empty_state_percent": {"Y 4d": 52, "In 5p": 46, "the rest": 2}}, "structure": {"cell": {"a": 4.494, "b": 4.295, "c": 11.829}, "sites": [["Y", "2a", 0, 0, 0], ["In", "2b", 0.5, 0, 0.19], ["Te", "2a", 0, 0, 0.7074], ["Te", "2b", 0.5, 0, 0.4301]], "relaxed_in": "r²SCAN+rVV10", "starting_structure": "a calculated one from the Alexandria database"}, "ground_state": {"method": "r²SCAN+rVV10", "program": "our DFT code", "energy_above_hull_meV_per_atom": 38, "magnetic_order": "none"}, "notes_on_the_results": {"notes": ["Part of Y 4d lies far down, among the s bands, which pull its lower mark down to −8.9 eV, and can pull its centre too, which comes out at −3.27 eV, so neither is given as a value.", "Part of In 5p lies far down, among the s bands, which pull its lower mark down to −12.1 eV, and can pull its centre too, which comes out at −5.00 eV, so neither is given as a value.", "The remaining notes are on the crystal's structure and ground state.", "Another structure of this formula, one built by analogy with a form of TlYTe₂, in space group R-3m, lies 19 meV per atom below the crystal.", "In r²SCAN+rVV10, a gap as narrow as this crystal's is often half the real one, or less."]}, "run_times": {"this_property": ["Our DFT code, r²SCAN+rVV10 single point with density of states (4 atoms, 7×7×7 k-mesh, 2,548-point k-mesh for the density of states): 34 s on 16 vCPUs (Intel Xeon)."]}}